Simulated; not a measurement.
{"material": "amorphous Si₉₀B₁₀ oxynitride with 5% N", "nominal_atomic_percent": {"B": 3.45, "N": 3.28, "O": 62.27, "Si": 31.01}, "how_its_cells_were_made": "The learned potential PET-MAD-S 1.6 cooled 6 melts of about 100 atoms (starting temperature 4400 to 4500 K) at 120 K/ps, with its pressure corrected to DFT's, to 45% of their starting temperature, and then to 300 K in a few ps. VASP, in r²SCAN+rVV10 without spin, then relaxed each glass's atoms and volume at 0 K. Springs kept the hot anions from pairing. So fast a quench leaves more disorder than a real glass has, and the composition may really crystallise or unmix.", "cell": "Number 6 of 6. One cell's values scatter about the glass's.", "atoms_in_the_cell": {"B": 3, "N": 3, "O": 62, "Si": 31}, "structure": {"method": "A learned potential's quench, last relaxed in r²SCAN+rVV10 by our DFT code.", "cubic_cell_side_angstrom": 11.366, "positions_angstrom": {"B": [[0.55, 7.74, 3.28], [3.09, 5.53, 3.42], [2.9, 2.88, 7.55]], "N": [[1.7, 6.43, 11.0], [2.66, 2.68, 8.99], [0.19, 5.01, 0.99]], "O": [[7.35, 2.05, 0.28], [6.45, 6.28, 10.63], [0.45, 4.0, 9.72], [4.47, 9.89, 8.29], [6.58, 9.67, 4.33], [5.45, 5.21, 5.88], [5.31, 1.98, 4.7], [10.25, 10.68, 9.51], [6.62, 11.11, 9.18], [7.49, 7.91, 1.1], [3.01, 8.72, 10.21], [9.88, 6.27, 4.86], [5.34, 2.13, 2.01], [1.55, 10.88, 4.5], [9.26, 4.59, 2.42], [5.59, 0.55, 6.87], [7.5, 5.91, 3.92], [1.88, 7.29, 8.43], [7.12, 0.67, 3.24], [4.08, 6.36, 3.88], [1.94, 3.34, 6.68], [7.17, 3.33, 3.43], [9.86, 1.09, 0.75], [0.59, 0.95, 2.37], [9.05, 1.63, 9.65], [6.87, 5.27, 1.54], [9.02, 6.02, 0.23], [9.53, 0.62, 7.24], [0.89, 1.8, 11.13], [4.24, 4.93, 9.6], [9.51, 3.53, 0.01], [0.4, 10.69, 0.33], [3.19, 6.45, 6.37], [8.07, 5.18, 6.35], [0.85, 6.57, 3.93], [6.74, 9.6, 7.01], [0.38, 8.62, 10.06], [1.8, 2.1, 4.36], [4.14, 2.68, 7.04], [1.79, 8.66, 6.07], [2.76, 4.47, 4.25], [9.74, 9.05, 0.28], [8.52, 9.88, 2.55], [0.15, 1.52, 8.64], [8.72, 10.91, 5.0], [4.9, 2.78, 10.84], [0.14, 8.83, 3.95], [10.82, 1.04, 4.83], [4.88, 7.33, 8.85], [0.72, 7.72, 1.92], [0.26, 4.22, 4.94], [5.35, 0.33, 0.08], [5.51, 9.2, 10.6], [2.52, 3.91, 11.27], [0.55, 6.34, 6.51], [5.29, 7.85, 5.67], [10.99, 10.15, 6.15], [7.93, 7.79, 5.67], [6.45, 5.19, 8.32], [7.6, 10.42, 0.17], [6.65, 3.02, 6.74], [2.58, 5.77, 2.18]], "Si": [[6.63, 4.63, 6.83], [5.5, 5.93, 9.38], [1.04, 2.45, 9.62], [10.0, 0.03, 5.82], [4.43, 8.76, 9.47], [7.45, 6.39, 0.5], [7.74, 10.64, 3.75], [8.91, 2.05, 11.21], [1.31, 6.32, 1.34], [5.74, 1.85, 0.47], [7.69, 4.73, 2.83], [6.27, 10.61, 10.69], [9.87, 4.8, 0.93], [0.83, 0.89, 3.97], [10.86, 9.77, 10.72], [1.73, 7.75, 9.96], [6.22, 2.02, 3.36], [0.82, 9.61, 5.2], [1.86, 7.22, 6.84], [0.11, 0.83, 0.83], [5.42, 2.04, 6.32], [1.17, 4.78, 10.94], [0.01, 5.8, 5.1], [5.85, 10.66, 7.82], [8.35, 9.28, 1.05], [4.52, 6.46, 5.45], [1.73, 3.53, 5.06], [8.34, 6.3, 5.23], [3.65, 3.54, 10.16], [6.63, 8.73, 5.65], [10.08, 0.74, 8.76]]}}, "density": {"method": "The volume that VASP's r²SCAN+rVV10 gave after the learned potential's quench.", "known_error": "It was 4% from the measured density (root mean square) in 45 oxide glasses and dense films.", "g_per_cm3": 2.19}, "thermal_conductivity": {"method": "Calculated by the harmonic theory of Allen and Feldman, in r²SCAN+rVV10 without spin, by our plane-wave PAW DFT code. That relaxed the cell's atoms again at its volume, to 0.003 eV/Å, and found its force constants by perturbation theory, at 500 eV and Γ. They were interpolated to 4×4×4 wavevectors, with the long-ranged forces of the Born charges. A mode's diffusivity sums its couplings to the others by the heat flux, and we gave that sum's delta function a Gaussian's standard deviation of 1.6 meV, which is four spacings of the lower half of the modes. The modes have Bose–Einstein statistics, and the structure is frozen at every temperature. Anharmonicity, the long free paths of sound waves, any electrons' heat and a film's interfaces are left out.", "known_error": "It usually reads low, and it failed its check on films. For about 55 bulk oxide glasses at room temperature, it gave a median 0.8 of the measured value, and 0.65 to 1.1 for eight in ten. About a quarter of those were measured as diffusivities, which we multiplied by our own heat capacities. For 19 oxide and nitride films the median was 0.8 too, but that range was 0.5 to 1.6, and it predicted the changes between one laboratory's films no better than assuming none. In–Zn and In–Ga–Zn oxides read 0.45 to 0.75, and no oxide of Hf or Zr could be checked. Other temperatures are nearly unchecked, and the cold values can be much lower still, as Si₃N₄'s was at 100 K.", "at_300_k_w_per_m_k": 1.05, "along_x_y_and_z_at_300_k_w_per_m_k": [0.86, 1.15, 1.14], "by_temperature_w_per_m_k": {"100 K": 0.527, "150 K": 0.732, "200 K": 0.873, "250 K": 0.974, "300 K": 1.05, "400 K": 1.15, "500 K": 1.22, "600 K": 1.26}}, "dielectric_response": {"method": "Perturbation theory in r²SCAN+rVV10 by our DFT code, on a shifted 2×2×2 mesh, with the ions' part from the harmonic modes at Γ. One soft mode can dominate that part in a cell.", "known_error": "These weren't themselves checked against measurements. In 356 oxide cells both constants were a median 2% above those of a method in VASP, whose static constant erred by about 25% against measured oxides. That one was 1.6 to 1.8 times too high for five of nine films with much La or Zr, and only 0.4 to 0.6 of the four highest measured constants, those of Nb₂O₅, SrTa₂O₆, LaLuO₃ and a bismuth borate.", "electronic_dielectric_constant": 2.17, "static_dielectric_constant": 3.85, "mean_born_charges_e": {"B": 2.24, "N": -1.94, "O": -1.63, "Si": 3.23}}, "run_times": ["r²SCAN+rVV10 relaxation, perturbation theory with a field and Allen–Feldman sums in our DFT code (99 atoms): 447 s on 16 vCPUs (AMD EPYC)."]}